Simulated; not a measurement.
{"formula": "CsRbMnBr4", "space_group": "P2_1/m", "property": "magnetic ground state among collinear orders", "method": {"name": "r²SCAN+U+rVV10 (U = 1.7 eV on Mn)", "program": "dft", "known_error": "On oxides and halides with a U in our tests, it told rightly whether a magnet has a net moment or is an antiferromagnet in 158 of 184, missed measured ordered moments by 0.3 μB on average, and gave an order to 10 of 11 that really have none. Its competing phases and elements may have used any of our builds. Put on one zero, their energies agreed within 0.13 meV per atom in nine of ten, but about one magnetic run in fifty ended in another state."}, "notes": ["The moments are spins alone, and a site's is that within a sphere whose radius is about 0.4 of its atom's shortest bond.", "A label such as Br3 counts that element's sites, in the structure's order.", "In our tests on five chlorides and bromides, the gap in r²SCAN with a U was up to 1.5 eV too narrow."], "caution": "Some of these results are doubtful; see the notes after them.", "values": {"magnetic_order": "antiferromagnetic", "kind_of_order_is_decided_in_this_method": true, "net_moment_μB_per_formula_unit": 0.0, "site_moments_μB": {"Mn": [4.38, -4.38], "Br3": [0.03, -0.03]}, "list_of_orders": [{"order": "spins opposed in half of the Mn–Mn pairs at 6.29 Å, half at 6.64 Å and all at 6.98 Å", "energy_meV_per_magnetic_atom": -0.7}, {"order": "spins opposed in half of the Mn–Mn pairs at 6.29 Å, half at 6.64 Å and none at 6.98 Å", "energy_meV_per_magnetic_atom": -0.7}, {"order": "the ground state's order (spins opposed in all of the Mn–Mn pairs at 6.29 Å, all at 6.64 Å and none at 6.98 Å)", "energy_meV_per_magnetic_atom": -0.6}, {"order": "spins opposed in none of the Mn–Mn pairs at 6.29 Å, all at 6.64 Å and all at 6.98 Å", "energy_meV_per_magnetic_atom": -0.5}, {"order": "parallel spins", "energy_meV_per_magnetic_atom": 0}]}, "structure": {"cell": {"a": 6.977, "b": 7.578, "c": 10.365, "beta": 111.75}, "sites": [["Cs", "2e", 0.1733, 0.25, 0.4056], ["Rb", "2e", 0.3083, 0.25, 0.9701], ["Mn", "2e", 0.6815, 0.25, 0.7824], ["Br", "2e", 0.8621, 0.25, 0.0428], ["Br", "2e", 0.9137, 0.25, 0.6505], ["Br", "4f", 0.5509, 0.4883, 0.2757]], "relaxed_in": "r²SCAN+U+rVV10 (U = 1.7 eV on Mn)", "starting_structure": "a calculated one from the Alexandria database"}, "ground_state": {"method": "r²SCAN+U+rVV10", "program": "dft", "energy_above_hull_meV_per_atom": 28}, "notes_on_the_results": {"notes": ["By their coarse meshes of k-points, the list's energies can be several meV off.", "The lowest orders that were compared lie within 1 meV per magnetic atom of each other, so in this method the crystal would order only below about 10 K, if at all, unless other pairs of spins couple more strongly.", "Spins are opposed in all of the Mn–Mn pairs at 6.29 Å and in all at 6.64 Å. The spins form alternating (001) layers, 4.2 to 5.4 Å apart. With its spins parallel, the net moment is 5.00 μB per formula unit, which counts the spin outside the spheres too.", "This is the lowest state found from 15 collinear starts. The list's distances and energies, per Mn, are from rougher runs with fewer k-points, on the structure relaxed from parallel spins. With the full k-points, and relaxed only where that promised a gain, this state lies 0.6 meV per Mn below parallel spins. Relaxing this order promised next to no gain, so its structure is the one to which the parallel start relaxed. The order that is lowest in the list has no final run to set against this one, so the pattern of the opposed spins is in doubt. The list leaves out further states, from −0.4 up."]}}